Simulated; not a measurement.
{"material": "amorphous Sr₀.₉Hf₀.₁O₁.₁ on monolayer WS₂", "family": "amorphous insulators on monolayer channels", "design": {"channel": "WS2", "host": "Sr", "guest": "Hf", "share": 0.1, "nitrogen": 0}, "what": "one periodic stack of amorphous Sr₀.₉Hf₀.₁O₁.₁ and monolayer WS₂, with two interfaces", "formula": "Hf5Sr47W12H8O61S24", "method": "A stack is periodic, with one perfect trigonal prismatic sheet of 12 formula units between the two faces of a film of the insulator. The film was melted and quenched alone by the learned potential PET-MAD, with every mass set to 25 u, and four hydrogens on each face, which extra anions balance (two H₂O in an oxide). Restraints kept it within 21 Å, the anions apart, and each hydrogen on an anion near its face. That potential, with D3's dispersion, laid the sheet on the film and set the stack's height. Then r²SCAN+rVV10 relaxed its atoms for up to about eight steps at Γ, and r²SCAN at one other k-point lined up the sheet and the film's middle by the potentials at their atoms. The insulator's edges are medians over 6 cells of the glass alone, which PET-MAD quenched and r²SCAN relaxed. They are from PBE0 with 1/ε∞ of exact exchange, in one snapshot of PET-MAD's zero-point and 300 K vibrations. The sheet is cut from the 2H crystal, as r²SCAN+rVV10 relaxes that. Its edges are the free sheet's in HSE06, each moved as spin–orbit coupling moves r²SCAN's. The code is our DFT code, but for the crystal, the spin–orbit shifts and the glass's ε∞, which are VASP's.", "check_against_measurements": {"summary": "This method failed its check, against 20 barriers for holes by photoemission on MoS₂ and WS₂ of one or more layers. A change of insulator was 1.31 eV off (root mean square), where 0.5 was allowed and predicting no change gives 1.28. The values were 1.0 eV off, and the worst, one each of TiO₂ and ZnO, 2.5 eV. Three changes of channel on silica were 0.95 eV off, against 0.57. Six conduction edges by internal photoemission were from 0.4 eV too low to 1.4 eV too high. These figures are from before hydrogen was tethered to the anions in the melt. The channel's gap, which the barrier for electrons subtracts, is unchecked, as are the density, the permittivity and the bonds.", "properties": {}}, "caveats": ["The barriers rest on the dipoles of the film's faces, which the potential and the assumed amount of hydrogen set, and the standard errors leave that out. The potential feels no long-range field, and nothing keeps a film unpolarised. So a stack's barriers are for the film's middle, between faces whose own can differ by 2 eV. An insulator that is grown on a sheet may meet it quite differently, and its screening of the sheet's gap isn't included.", "A stack has a gap if r²SCAN gives it over 0.3 eV at its one k-point. The others are averaged in, and the mean is unsound if they are the majority.", "By our own rule, a cell is partly crystallised if its cations' strongest Bragg peak is over half a perfect crystal's. Glassy ones have 0.15 to 0.4 of it, and some lie between.", "The hybrid's gaps of these glasses can miss those of real films by about 2 eV either way. Silica's is 9.9 eV against a measured 8.9 (Afanas'ev and Stesmans, 2000).", "The quick quench leaves defects in some films, such as molecules of water, or silicon with under four anions."], "this_stack": {"electron_barrier_ev": null, "hole_barrier_ev": null, "r2scan_gap_at_one_k_point_ev": 0.061}, "mean_of_all_stacks": {"electron_barrier_ev": null, "hole_barrier_ev": null, "percent_with_a_gap": 25.0}, "partly_crystallised": false, "strongest_bragg_peak_of_the_cations": 0.262, "closest_pair_across_without_hydrogen": {"atoms": "S–O", "angstrom": 2.91}, "hydrogens_on_no_anion": 0, "oxygens_with_two_or_more_hydrogens": 0, "quench_ps": 13.8, "structure_from_learned_potential": {"lattice_angstrom": [[10.97, 0.0, 0.0], [-5.485, 9.5, 0.0], [0.0, 0.0, 27.363]], "sites_fractional": [["W", 0.1579, 0.6541, 0.0562], ["S", 0.8261, 0.3219, 0.9991], ["S", 0.8251, 0.3212, 0.1135], ["W", 0.324, 0.9877, 0.0558], ["S", 0.9909, 0.6545, 0.9995], ["S", 0.9916, 0.6539, 0.1139], ["W", 0.157, 0.1531, 0.0553], ["S", 0.8269, 0.8223, 0.0002], ["S", 0.8237, 0.8204, 0.1139], ["W", 0.3249, 0.4897, 0.0541], ["S", 0.9895, 0.153, 0.0], ["S", 0.9929, 0.1558, 0.1136], ["W", 0.4912, 0.8222, 0.0549], ["S", 0.1563, 0.4876, 0.9983], ["S", 0.1606, 0.4885, 0.1128], ["W", 0.4919, 0.3223, 0.0547], ["S", 0.1569, 0.9861, 0.9987], ["S", 0.1595, 0.9898, 0.1129], ["W", 0.6588, 0.6547, 0.0555], ["S", 0.3236, 0.3204, 0.9974], ["S", 0.3238, 0.3221, 0.11], ["W", 0.8251, 0.9878, 0.057], ["S", 0.4933, 0.6562, 0.9973], ["S", 0.4925, 0.6572, 0.1107], ["W", 0.6593, 0.1565, 0.056], ["S", 0.3229, 0.8208, 0.9988], ["S", 0.326, 0.822, 0.1129], ["W", 0.8247, 0.4875, 0.0565], ["S", 0.4915, 0.1546, 0.9989], ["S", 0.491, 0.1558, 0.1123], ["W", 0.992, 0.8212, 0.0569], ["S", 0.66, 0.4885, 0.9983], ["S", 0.6558, 0.4873, 0.1128], ["W", 0.9919, 0.3218, 0.0564], ["S", 0.6599, 0.9896, 0.9994], ["S", 0.657, 0.9888, 0.1123], ["O", 0.8415, 0.9051, 0.732], ["O", 0.4958, 0.4324, 0.8531], ["O", 0.6026, 0.3332, 0.5857], ["Sr", 0.6259, 0.0072, 0.4367], ["Sr", 0.7307, 0.5885, 0.597], ["O", 0.51, 0.0927, 0.3742], ["O", 0.756, 0.8084, 0.6211], ["Sr", 0.0459, 0.412, 0.4274], ["O", 0.583, 0.1881, 0.4835], ["Sr", 0.3223, 0.278, 0.6562], ["O", 0.3164, 0.3458, 0.7628], ["Sr", 0.4591, 0.6753, 0.2672], ["O", 0.7763, 0.0377, 0.8047], ["O", 0.0669, 0.1652, 0.6691], ["O", 0.6409, 0.8956, 0.2266], ["O", 0.2204, 0.6244, 0.6691], ["Hf", 0.0915, 0.93, 0.5272], ["Sr", 0.5972, 0.0669, 0.2832], ["Sr", 0.3479, 0.049, 0.4431], ["Sr", 0.7288, 0.2428, 0.7794], ["Sr", 0.3752, 0.8024, 0.3633], ["Sr", 0.371, 0.8761, 0.7002], ["Sr", 0.1405, 0.677, 0.4906], ["O", 0.4662, 0.6326, 0.372], ["Sr", 0.7943, 0.322, 0.5398], ["O", 0.8893, 0.4871, 0.4656], ["O", 0.273, 0.1174, 0.5235], ["O", 0.3848, 0.4916, 0.2054], ["O", 0.5559, 0.9044, 0.5765], ["O", 0.7465, 0.603, 0.3821], ["Sr", 0.9926, 0.6097, 0.7413], ["O", 0.1197, 0.6312, 0.3758], ["Hf", 0.0402, 0.5145, 0.3168], ["Sr", 0.995, 0.0418, 0.4307], ["O", 0.871, 0.1774, 0.4269], ["Sr", 0.0048, 0.775, 0.3667], ["Sr", 0.5112, 0.6601, 0.8601], ["Sr", 0.9076, 0.8514, 0.8173], ["O", 0.9074, 0.1384, 0.2509], ["O", 0.0196, 0.2524, 0.893], ["Sr", 0.6246, 0.2707, 0.6688], ["Sr", 0.079, 0.6624, 0.6083], ["Sr", 0.1682, 0.7712, 0.2309], ["Sr", 0.9844, 0.9173, 0.657], ["O", 0.9736, 0.65, 0.2887], ["O", 0.6084, 0.6095, 0.5219], ["Sr", 0.7143, 0.4886, 0.298], ["Sr", 0.4273, 0.2946, 0.2118], ["O", 0.6314, 0.0459, 0.7193], ["Sr", 0.5459, 0.2516, 0.882], ["O", 0.5342, 0.7667, 0.6945], ["O", 0.1771, 0.5657, 0.261], ["Sr", 0.7054, 0.3284, 0.4085], ["Sr", 0.0083, 0.4446, 0.8504], ["Sr", 0.3225, 0.5716, 0.7515], ["O", 0.7626, 0.2851, 0.8654], ["Sr", 0.1542, 0.3378, 0.2479], ["O", 0.9319, 0.7398, 0.5508], ["O", 0.1071, 0.0724, 0.8133], ["O", 0.8409, 0.3609, 0.3316], ["Sr", 0.7599, 0.0739, 0.888], ["Sr", 0.2795, 0.8056, 0.8382], ["O", 0.7159, 0.8252, 0.4389], ["Sr", 0.2775, 0.0871, 0.7571], ["Sr", 0.001, 0.1617, 0.7558], ["O", 0.1357, 0.9918, 0.2354], ["O", 0.5652, 0.2568, 0.262], ["Hf", 0.6429, 0.89, 0.7566], ["O", 0.2212, 0.1172, 0.3877], ["O", 0.7432, 0.4805, 0.7643], ["O", 0.9803, 0.0333, 0.5256], ["Sr", 0.7025, 0.6668, 0.7013], ["Sr", 0.8046, 0.6532, 0.4695], ["O", 0.5343, 0.4258, 0.698], ["Sr", 0.2392, 0.3051, 0.8496], ["O", 0.8097, 0.2492, 0.6249], ["O", 0.4994, 0.2254, 0.7934], ["Hf", 0.5388, 0.4273, 0.7776], ["Sr", 0.133, 0.2998, 0.5373], ["O", 0.353, 0.8915, 0.2836], ["O", 0.3692, 0.079, 0.6623], ["O", 0.2149, 0.854, 0.5559], ["Sr", 0.0423, 0.3683, 0.6528], ["O", 0.0612, 0.4749, 0.5551], ["O", 0.7552, 0.837, 0.887], ["Sr", 0.4272, 0.6651, 0.615], ["Sr", 0.7335, 0.8646, 0.5381], ["O", 0.0976, 0.3658, 0.3387], ["Hf", 0.6837, 0.7597, 0.3639], ["O", 0.4659, 0.8135, 0.7937], ["O", 0.3277, 0.4175, 0.59], ["O", 0.2485, 0.4078, 0.4608], ["O", 0.673, 0.6872, 0.2923], ["O", 0.0048, 0.6786, 0.843], ["O", 0.0686, 0.8598, 0.459], ["O", 0.6383, 0.916, 0.3442], ["O", 0.3741, 0.8149, 0.4522], ["O", 0.5981, 0.6516, 0.7807], ["O", 0.2598, 0.5572, 0.8424], ["Sr", 0.4524, 0.6424, 0.4631], ["Sr", 0.4558, 0.3578, 0.528], ["O", 0.3337, 0.319, 0.287], ["Sr", 0.446, 0.0512, 0.5674], ["O", 0.9972, 0.3877, 0.7578], ["Sr", 0.8637, 0.8883, 0.2566], ["O", 0.9159, 0.666, 0.6654], ["Sr", 0.3054, 0.3705, 0.3702], ["Sr", 0.724, 0.005, 0.6444], ["O", 0.4763, 0.9897, 0.8924], ["O", 0.897, 0.9172, 0.3475], ["O", 0.1995, 0.839, 0.7603], ["Sr", 0.3328, 0.1053, 0.3129], ["Sr", 0.8774, 0.1439, 0.3402], ["H", 0.1355, 0.0141, 0.2014], ["H", 0.8396, 0.1056, 0.2248], ["H", 0.3846, 0.5311, 0.1741], ["H", 0.63, 0.9075, 0.1924], ["H", 0.7799, 0.8139, 0.918], ["H", 0.4443, 0.9594, 0.9252], ["H", 0.9214, 0.6272, 0.8627], ["H", 0.0412, 0.2768, 0.9268]]}, "structure_after_r2scan": {"lattice_angstrom": [[10.97, 0.0, 0.0], [-5.485, 9.5, 0.0], [0.0, 0.0, 27.363]], "sites_fractional": [["W", 0.1358, 0.6242, 0.0549], ["S", 0.8045, 0.292, 0.9972], ["S", 0.8035, 0.2905, 0.1127], ["W", 0.3021, 0.9577, 0.0545], ["S", 0.9689, 0.6235, 0.9978], ["S", 0.9699, 0.6238, 0.1127], ["W", 0.1357, 0.1221, 0.0542], ["S", 0.804, 0.7904, 0.9988], ["S", 0.8027, 0.79, 0.1127], ["W", 0.3042, 0.4588, 0.054], ["S", 0.9682, 0.1222, 0.998], ["S", 0.9706, 0.124, 0.1124], ["W", 0.4697, 0.7903, 0.0541], ["S", 0.1359, 0.4582, 0.9978], ["S", 0.1371, 0.4576, 0.1118], ["W", 0.4691, 0.2913, 0.0544], ["S", 0.1355, 0.9559, 0.9969], ["S", 0.137, 0.9575, 0.112], ["W", 0.6353, 0.6237, 0.0549], ["S", 0.302, 0.2902, 0.9966], ["S", 0.301, 0.2901, 0.1105], ["W", 0.8035, 0.9573, 0.0554], ["S", 0.4709, 0.6248, 0.9965], ["S", 0.4697, 0.6251, 0.1113], ["W", 0.6382, 0.1271, 0.0546], ["S", 0.3019, 0.7903, 0.9974], ["S", 0.3038, 0.7915, 0.1119], ["W", 0.8032, 0.4562, 0.0553], ["S", 0.4699, 0.1254, 0.9977], ["S", 0.4694, 0.1245, 0.1119], ["W", 0.9707, 0.7907, 0.0553], ["S", 0.6376, 0.4578, 0.9976], ["S", 0.6354, 0.457, 0.1123], ["W", 0.9689, 0.2902, 0.055], ["S", 0.6378, 0.9586, 0.9978], ["S", 0.636, 0.9593, 0.1111], ["O", 0.8385, 0.9125, 0.7276], ["O", 0.4992, 0.4433, 0.8565], ["O", 0.6083, 0.3483, 0.5915], ["Sr", 0.6338, 0.02, 0.4635], ["Sr", 0.7471, 0.6038, 0.5923], ["O", 0.5472, 0.0992, 0.3811], ["O", 0.7305, 0.8, 0.6205], ["Sr", 0.0437, 0.4115, 0.4335], ["O", 0.574, 0.2088, 0.4903], ["Sr", 0.3369, 0.2755, 0.6402], ["O", 0.3262, 0.3678, 0.7688], ["Sr", 0.4596, 0.6132, 0.2725], ["O", 0.7808, 0.0421, 0.8053], ["O", 0.0858, 0.1785, 0.6652], ["O", 0.5864, 0.8302, 0.217], ["O", 0.2178, 0.6441, 0.6719], ["Hf", 0.1149, 0.9626, 0.5261], ["Sr", 0.5843, 0.0274, 0.2591], ["Sr", 0.3633, 0.0479, 0.4439], ["Sr", 0.7321, 0.2502, 0.7813], ["Sr", 0.412, 0.8213, 0.3623], ["Sr", 0.3757, 0.8889, 0.7055], ["Sr", 0.1639, 0.6959, 0.484], ["O", 0.4855, 0.6346, 0.371], ["Sr", 0.8048, 0.3323, 0.5463], ["O", 0.899, 0.5028, 0.4742], ["O", 0.277, 0.1494, 0.5474], ["O", 0.3401, 0.4456, 0.2008], ["O", 0.6004, 0.9513, 0.563], ["O", 0.7725, 0.6218, 0.3815], ["Sr", 0.9985, 0.6213, 0.7378], ["O", 0.142, 0.6389, 0.3806], ["Hf", 0.0583, 0.5136, 0.3245], ["Sr", 0.0033, 0.0595, 0.4226], ["O", 0.8578, 0.1874, 0.4328], ["Sr", 0.0369, 0.7997, 0.3586], ["Sr", 0.5155, 0.6766, 0.859], ["Sr", 0.915, 0.8671, 0.814], ["O", 0.87, 0.1484, 0.2525], ["O", 0.0206, 0.264, 0.8979], ["Sr", 0.6398, 0.2896, 0.6739], ["Sr", 0.0989, 0.6926, 0.6063], ["Sr", 0.1852, 0.7516, 0.2356], ["Sr", 0.9777, 0.92, 0.6532], ["O", 0.9967, 0.6425, 0.2892], ["O", 0.6395, 0.622, 0.5158], ["Sr", 0.737, 0.4864, 0.2972], ["Sr", 0.4129, 0.2744, 0.2153], ["O", 0.6428, 0.0592, 0.7203], ["Sr", 0.5409, 0.2523, 0.8822], ["O", 0.5333, 0.7774, 0.6949], ["O", 0.1975, 0.554, 0.2691], ["Sr", 0.7151, 0.3452, 0.4175], ["Sr", 0.0095, 0.4574, 0.8506], ["Sr", 0.3237, 0.5817, 0.7503], ["O", 0.7621, 0.2921, 0.8677], ["Sr", 0.143, 0.2955, 0.2631], ["O", 0.9593, 0.8102, 0.563], ["O", 0.1079, 0.0945, 0.8103], ["O", 0.8564, 0.3857, 0.3441], ["Sr", 0.7659, 0.0807, 0.8876], ["Sr", 0.2775, 0.8177, 0.8367], ["O", 0.7264, 0.8419, 0.4333], ["Sr", 0.2817, 0.1145, 0.7526], ["Sr", 0.9986, 0.173, 0.7512], ["O", 0.1513, 0.066, 0.2306], ["O", 0.5818, 0.2469, 0.2557], ["Hf", 0.6461, 0.8977, 0.7559], ["O", 0.2526, 0.1332, 0.3903], ["O", 0.7405, 0.4839, 0.7588], ["O", 0.0003, 0.0599, 0.5129], ["Sr", 0.6941, 0.6658, 0.6997], ["Sr", 0.8359, 0.6826, 0.4648], ["O", 0.5111, 0.4159, 0.704], ["Sr", 0.2379, 0.3199, 0.8512], ["O", 0.8207, 0.264, 0.6301], ["O", 0.5009, 0.2346, 0.7958], ["Hf", 0.5412, 0.4376, 0.7813], ["Sr", 0.1552, 0.315, 0.5383], ["O", 0.3418, 0.9095, 0.2894], ["O", 0.3912, 0.0865, 0.6616], ["O", 0.2368, 0.8723, 0.5453], ["Sr", 0.0618, 0.39, 0.6486], ["O", 0.0701, 0.4848, 0.562], ["O", 0.763, 0.8466, 0.8881], ["Sr", 0.4525, 0.6927, 0.6119], ["Sr", 0.7667, 0.8791, 0.5365], ["O", 0.0864, 0.3436, 0.3463], ["Hf", 0.702, 0.7619, 0.3613], ["O", 0.4641, 0.823, 0.7917], ["O", 0.3601, 0.4563, 0.587], ["O", 0.2605, 0.4225, 0.4621], ["O", 0.6969, 0.679, 0.2901], ["O", 0.9974, 0.6845, 0.8412], ["O", 0.0889, 0.8797, 0.4578], ["O", 0.6445, 0.8973, 0.3213], ["O", 0.396, 0.8266, 0.4506], ["O", 0.6065, 0.6634, 0.7814], ["O", 0.2613, 0.5712, 0.8457], ["Sr", 0.4749, 0.6544, 0.4612], ["Sr", 0.4792, 0.3709, 0.5241], ["O", 0.3751, 0.3482, 0.2928], ["Sr", 0.4561, 0.071, 0.573], ["O", 0.0022, 0.4002, 0.7621], ["Sr", 0.8349, 0.9041, 0.2586], ["O", 0.9139, 0.6713, 0.6627], ["Sr", 0.313, 0.3765, 0.377], ["Sr", 0.7286, 0.0179, 0.6438], ["O", 0.478, 0.9909, 0.8937], ["O", 0.9084, 0.927, 0.3452], ["O", 0.1937, 0.8606, 0.7607], ["Sr", 0.3947, 0.1366, 0.322], ["Sr", 0.8145, 0.1461, 0.3473], ["H", 0.1232, 0.0372, 0.1972], ["H", 0.863, 0.1834, 0.2209], ["H", 0.3132, 0.5028, 0.1825], ["H", 0.5861, 0.8294, 0.182], ["H", 0.7921, 0.8119, 0.9153], ["H", 0.4416, 0.9527, 0.9255], ["H", 0.9045, 0.6253, 0.8548], ["H", 0.0484, 0.3132, 0.9286]]}, "definitions": "The barrier for holes is the channel's valence edge less the insulator's, and that for electrons is the insulator's conduction edge less the channel's. By our own rule, the glass's valence edge passes over one filled level for every 20 anions, which in oxides usually puts it 0.2 to 0.7 eV under the highest, and with nitrogen can put it further. Its conduction edge passes over up to as many empty levels that are spread over fewer than ten atoms.", "notes_on_the_results": {"why_null": "Most of this design's stacks have no gap, so charge can cross their interfaces and pin the line-up. The mean barriers are left null, as are those of each stack with no gap."}, "run_times": ["r²SCAN and HSE06 on the channel in our DFT code, 2 runs (3 to 12 atoms): 22 to 28 s each on 16 vCPUs (AMD EPYC, Intel Xeon).", "melt, quench and vibrations of the glass with PET-MAD, 6 runs (101 atoms): 1,676 to 2,300 s each on 4 vCPUs (AMD EPYC).", "r²SCAN relaxation of the glass in our DFT code, 6 runs (101 atoms): 177 to 841 s each on 16 vCPUs (AMD EPYC, Intel Xeon).", "levels of the glass in our DFT code, once with HSE06 and twice with dielectric-dependent PBE0, 6 runs (101 atoms): 343 to 784 s each on 16 vCPUs (AMD EPYC).", "melt and quench of the film with PET-MAD, 16 runs (121 atoms): 1,746 to 2,391 s each on 4 vCPUs (AMD EPYC).", "relaxation of the sheet on the film with PET-MAD and D3, 16 runs (157 atoms): 181 to 822 s each on 4 vCPUs (AMD EPYC, Intel Xeon).", "r²SCAN+rVV10 relaxation of the stack in our DFT code, 16 runs (157 atoms): 100 to 412 s each on 16 vCPUs (AMD EPYC, Intel Xeon)."]}